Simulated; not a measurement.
{"material": "amorphous Al₅₃Zr₄₇ oxide", "nominal_atomic_percent": {"Al": 19.38, "O": 63.44, "Zr": 17.18}, "how_its_cells_were_made": "The learned potential PET-MAD-S 1.6 cooled 6 melts of about 101 atoms (starting temperature 3000 to 3900 K) at 66 to 86 K/ps, with its pressure corrected to DFT's, to 45% of their starting temperature, and then to 300 K in a few ps. VASP, in r²SCAN+rVV10 without spin, then relaxed each glass's atoms and volume at 0 K. Springs kept the hot anions from pairing. So fast a quench leaves more disorder than a real glass has, and the composition may really crystallise or unmix.", "cell": "Number 6 of 6. One cell's values scatter about the glass's.", "atoms_in_the_cell": {"Al": 20, "O": 64, "Zr": 17}, "structure": {"method": "A learned potential's quench, last relaxed in r²SCAN+rVV10 by our DFT code.", "cubic_cell_side_angstrom": 10.462, "positions_angstrom": {"Al": [[0.87, 8.52, 2.15], [3.79, 8.08, 0.98], [4.58, 0.81, 5.41], [7.96, 9.71, 9.47], [6.99, 9.27, 6.7], [1.31, 1.02, 1.94], [9.77, 2.04, 5.05], [9.97, 3.08, 2.21], [3.65, 1.69, 10.19], [9.83, 9.95, 7.14], [6.01, 3.47, 5.34], [1.4, 10.11, 4.79], [7.24, 0.54, 4.33], [9.99, 7.29, 9.91], [8.79, 7.2, 2.21], [1.79, 5.75, 5.09], [5.93, 8.58, 2.92], [4.69, 0.5, 2.66], [6.83, 7.2, 10.42], [9.01, 4.79, 4.92]], "O": [[6.92, 5.72, 9.3], [0.06, 5.85, 5.55], [3.31, 4.46, 1.6], [1.5, 2.61, 2.6], [9.46, 3.28, 8.82], [4.69, 9.34, 1.81], [5.95, 4.16, 1.12], [5.05, 4.84, 6.14], [8.64, 8.58, 7.09], [2.76, 7.2, 5.17], [8.88, 0.93, 3.83], [1.52, 3.14, 7.68], [0.2, 9.57, 0.88], [5.3, 10.08, 6.62], [9.81, 3.47, 3.91], [6.56, 0.74, 2.66], [5.13, 9.72, 4.14], [1.89, 5.63, 7.38], [4.38, 5.75, 8.4], [2.62, 6.05, 10.26], [7.5, 8.53, 2.13], [7.36, 4.22, 4.47], [5.13, 6.89, 0.7], [9.08, 0.97, 6.43], [4.44, 1.83, 1.44], [6.84, 3.57, 7.05], [10.38, 4.34, 1.01], [2.61, 4.17, 5.35], [3.23, 8.82, 9.94], [1.65, 5.32, 3.38], [5.63, 6.97, 3.58], [8.25, 5.98, 6.3], [3.8, 3.32, 9.37], [3.05, 0.68, 8.68], [6.06, 7.66, 6.58], [8.2, 3.18, 1.6], [0.16, 9.08, 5.58], [8.56, 6.25, 3.71], [7.56, 9.34, 4.96], [10.09, 1.41, 1.6], [6.22, 8.66, 9.49], [9.4, 3.45, 6.26], [7.17, 0.1, 8.07], [5.28, 0.96, 9.84], [0.86, 8.01, 9.05], [9.8, 5.73, 9.16], [9.81, 8.46, 3.15], [10.37, 7.02, 1.21], [1.51, 10.04, 3.04], [0.95, 1.33, 5.2], [3.83, 1.48, 3.89], [7.2, 2.83, 9.62], [2.35, 7.61, 1.9], [4.01, 2.19, 6.54], [5.1, 3.91, 3.73], [9.62, 10.26, 8.95], [7.75, 6.09, 1.23], [2.16, 0.94, 0.44], [6.24, 1.66, 5.24], [1.06, 10.33, 7.55], [8.46, 8.07, 10.09], [7.79, 0.33, 0.42], [2.99, 10.17, 5.59], [3.68, 8.42, 7.52]], "Zr": [[9.14, 7.72, 5.25], [8.04, 2.2, 7.79], [6.49, 5.76, 7.29], [1.26, 10.04, 9.55], [2.15, 1.41, 6.93], [8.42, 4.36, 10.36], [6.48, 2.01, 0.86], [4.29, 8.31, 5.58], [2.66, 7.12, 8.55], [4.47, 4.95, 10.44], [0.03, 4.59, 7.58], [1.52, 5.53, 1.47], [8.88, 10.31, 2.02], [3.5, 4.16, 7.3], [6.49, 5.22, 2.93], [3.13, 3.45, 3.44], [4.85, 9.88, 8.67]]}}, "density": {"method": "The volume that VASP's r²SCAN+rVV10 gave after the learned potential's quench.", "known_error": "It was 4% from the measured density (root mean square) in 45 oxide glasses and dense films.", "g_per_cm3": 4.52}, "thermal_conductivity": {"method": "Calculated by the harmonic theory of Allen and Feldman, in r²SCAN+rVV10 without spin, by our plane-wave PAW DFT code. That relaxed the cell's atoms again at its volume, to 0.003 eV/Å, and found its force constants by perturbation theory, at 500 eV and Γ. They were interpolated to 4×4×4 wavevectors, with the long-ranged forces of the Born charges. A mode's diffusivity sums its couplings to the others by the heat flux, and we gave that sum's delta function a Gaussian's standard deviation of 1.3 meV, which is four spacings of the lower half of the modes. The modes have Bose–Einstein statistics, and the structure is frozen at every temperature. Anharmonicity, the long free paths of sound waves, any electrons' heat and a film's interfaces are left out.", "known_error": "It usually reads low, and it failed its check on films. For about 55 bulk oxide glasses at room temperature, it gave a median 0.8 of the measured value, and 0.65 to 1.1 for eight in ten. About a quarter of those were measured as diffusivities, which we multiplied by our own heat capacities. For 19 oxide and nitride films the median was 0.8 too, but that range was 0.5 to 1.6, and it predicted the changes between one laboratory's films no better than assuming none. In–Zn and In–Ga–Zn oxides read 0.45 to 0.75, and no oxide of Hf or Zr could be checked. Other temperatures are nearly unchecked, and the cold values can be much lower still, as Si₃N₄'s was at 100 K.", "at_300_k_w_per_m_k": 1.14, "along_x_y_and_z_at_300_k_w_per_m_k": [1.12, 1.12, 1.18], "by_temperature_w_per_m_k": {"100 K": 0.474, "150 K": 0.718, "200 K": 0.904, "250 K": 1.04, "300 K": 1.14, "400 K": 1.27, "500 K": 1.34, "600 K": 1.38}}, "dielectric_response": {"method": "Perturbation theory in r²SCAN+rVV10 by our DFT code, on a shifted 2×2×2 mesh, with the ions' part from the harmonic modes at Γ. One soft mode can dominate that part in a cell.", "known_error": "These weren't themselves checked against measurements. In 356 oxide cells both constants were a median 2% above those of a method in VASP, whose static constant erred by about 25% against measured oxides. That one was 1.6 to 1.8 times too high for five of nine films with much La or Zr, and only 0.4 to 0.6 of the four highest measured constants, those of Nb₂O₅, SrTa₂O₆, LaLuO₃ and a bismuth borate.", "electronic_dielectric_constant": 3.85, "static_dielectric_constant": 16.7, "mean_born_charges_e": {"Al": 3.0, "O": -2.24, "Zr": 4.92}}, "run_times": ["r²SCAN+rVV10 relaxation, perturbation theory with a field and Allen–Feldman sums in our DFT code (101 atoms): 411 s on 16 vCPUs (AMD EPYC)."]}